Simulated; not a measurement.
{"formula": "NbClF8", "space_group": "Pcca", "property": "refractive index and optical absorption", "method": {"name": "r²SCAN+rVV10 by independent particles, moved to HSE06's gap, without excitons, local fields, phonons or spin–orbit coupling", "program": "dft", "known_error": "In our tests on three crystals of molecules or rare-gas atoms the refractive index was 6 to 9% too high, partly because their relaxed cells are denser than the measured ones."}, "notes": ["The onsets rest on HSE06's gap, which is too narrow in such crystals, and leave out excitons, which lower a real edge and so take back much of that error, or reverse it. In our two tests, that gap lay 0.3 and 0.4 eV above the measured edge of absorption.", "Coordinates of k are in the reciprocal axes of the conventional cell.", "The remaining notes are on the crystal's structure and ground state.", "In a crystal of molecules, the gap in r²SCAN+rVV10 was typically 35 to 45% narrower than by G₀W₀ in our tests."], "structure": {"cell": {"a": 9.671, "b": 5.774, "c": 10.319}, "sites": [["Nb", "4c", 0, 0.398, 0.25], ["Cl", "4d", 0.25, 0, 0.0337], ["F", "8f", 0.1007, 0.3702, 0.4054], ["F", "8f", 0.1168, 0.1441, 0.1805], ["F", "8f", 0.1206, 0.3806, 0.685], ["F", "8f", 0.1478, 0.1121, 0.9285]], "relaxed_in": "r²SCAN+rVV10", "starting_structure": "a measured one from the Crystallography Open Database"}, "values": {"refractive_index_at_long_wavelengths": 1.61, "electronic_permittivity": 2.6, "refractive_index_at_589_nm": 1.63, "refractive_index_at_589_nm_by_polarisation": {"along a": 1.65, "along b": 1.57, "along c": 1.67}, "birefringence_at_long_wavelengths": 0.095, "birefringence_at_589_nm": 0.1, "abbe_number": 43, "onset_of_direct_absorption_at_1_per_μm_eV": 5.67, "onset_above_band_gap_eV": 0.12, "onset_of_direct_absorption_at_10_per_μm_eV": 6.76, "direct_absorption_at_589_nm_per_μm": 0, "efficiency_of_an_ideal_solar_cell_0.5_μm_thick_by_direct_absorption_percent": 0.0}, "ground_state": {"method": "r²SCAN+rVV10", "program": "dft", "energy_above_hull_meV_per_atom": 0, "magnetic_order": "none"}, "notes_on_the_results": {"notes": ["Every transition is moved up by 1.58 eV, which makes the least direct gap 5.55 eV, as in HSE06. That is also its band gap.", "The transition across r²SCAN+rVV10's least direct gap, at the zone-boundary point k = (0, 0.5, 0), is forbidden or nearly so: its Kane energy 2|p|²/m is under 0.01 eV. The first transition at that point whose mean Kane energy is 1 eV or more lies 1.48 eV higher.", "The polarisations' onsets lie close together: their spread, from where one reaches 1 per μm to where all do, is 0.03 eV.", "Up to 13 eV, the mean ε₂, smoothed by 0.1 eV, has 8 peaks, of which the lowest in energy and the most prominent are 0.16 at 5.8 eV, 3.1 at 7.5 eV, 6.5 at 8.5 eV and 4.5 at 12.9 eV.", "The remaining notes are on the crystal's structure and ground state.", "Its volume ends 5% smaller than in the measured structure from which it began. The calculation leaves out thermal and zero-point expansion."]}, "run_times": {"this_property": ["HSE06 single point with band energies (40 atoms, 8 k-points, bands at 4 k-points): 44 s on 16 vCPUs (Intel Xeon).", "r²SCAN+rVV10 single point with independent-particle optics (40 atoms, 45 k-points, 294 bands, k·p interpolation between the k-points): 49 s on 16 vCPUs (Intel Xeon).", "r²SCAN+rVV10 single point with independent-particle optics (40 atoms, 45 k-points, 1 k-point for the optics, 90 empty bands): 15 s on 16 vCPUs (AMD EPYC).", "Together these used 29 vCPU-minutes."]}}